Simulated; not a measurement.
{"material": "amorphous Al₆₅La₂₅Sr₁₀ oxide", "nominal_atomic_percent": {"Al": 26.53, "La": 10.2, "O": 59.18, "Sr": 4.08}, "how_its_cells_were_made": "The learned potential PET-MAD-S 1.6 cooled 6 melts of about 98 atoms (starting temperature 3500 to 4100 K) at 78 to 89 K/ps, with its pressure corrected to DFT's, to 45% of their starting temperature, and then to 300 K in a few ps. VASP, in r²SCAN+rVV10 without spin, then relaxed each glass's atoms and volume at 0 K. Springs kept the hot anions from pairing. So fast a quench leaves more disorder than a real glass has, and the composition may really crystallise or unmix.", "cell": "Number 2 of 6. One cell's values scatter about the glass's.", "atoms_in_the_cell": {"Al": 26, "La": 10, "O": 58, "Sr": 4}, "structure": {"method": "A learned potential's quench, last relaxed in r²SCAN+rVV10 by our DFT code.", "cubic_cell_side_angstrom": 11.163, "positions_angstrom": {"Al": [[7.31, 5.77, 9.1], [9.85, 1.46, 0.82], [11.16, 3.33, 5.47], [7.66, 10.96, 2.25], [2.33, 3.87, 0.41], [10.77, 7.42, 2.99], [6.13, 6.0, 0.91], [2.48, 9.22, 6.57], [0.46, 9.71, 5.11], [6.87, 8.76, 8.97], [7.97, 3.81, 0.08], [4.86, 1.99, 8.15], [4.34, 6.3, 3.4], [5.06, 1.59, 5.33], [5.11, 7.97, 6.86], [6.73, 6.0, 5.73], [1.55, 5.08, 3.13], [0.01, 10.39, 10.67], [9.17, 1.07, 4.57], [7.08, 0.23, 6.81], [2.04, 1.22, 6.61], [0.04, 8.6, 8.2], [10.45, 10.33, 2.6], [1.11, 1.33, 9.86], [4.94, 2.74, 10.49], [5.74, 9.04, 0.77]], "La": [[9.2, 4.8, 3.11], [4.5, 10.06, 3.94], [8.09, 3.37, 6.66], [1.87, 1.5, 3.04], [3.8, 4.46, 6.08], [0.51, 6.47, 6.07], [3.83, 6.06, 9.23], [0.3, 4.66, 9.07], [2.24, 8.6, 1.61], [8.88, 8.25, 0.29]], "O": [[10.4, 9.32, 9.56], [1.42, 1.37, 8.18], [10.92, 9.53, 1.0], [1.66, 3.75, 2.03], [8.02, 5.03, 5.02], [4.75, 1.13, 9.68], [6.84, 5.36, 7.43], [9.72, 6.76, 1.74], [4.1, 8.77, 0.23], [1.71, 8.31, 5.33], [10.55, 0.92, 10.4], [5.27, 8.2, 8.6], [2.58, 10.55, 2.74], [4.59, 3.57, 8.89], [8.44, 4.52, 9.68], [10.49, 3.99, 6.94], [6.73, 9.58, 10.54], [7.86, 1.06, 3.41], [1.81, 10.78, 5.87], [8.48, 0.33, 0.79], [5.96, 5.7, 10.32], [7.32, 10.06, 7.88], [9.75, 2.72, 4.61], [11.04, 6.84, 8.27], [1.84, 8.91, 8.16], [4.76, 5.56, 1.87], [2.18, 5.39, 10.67], [10.68, 9.02, 6.52], [1.31, 2.88, 10.55], [10.45, 10.99, 4.43], [8.56, 0.88, 6.19], [6.61, 7.75, 5.96], [9.36, 3.12, 0.89], [4.12, 1.52, 3.87], [8.77, 9.64, 2.7], [3.89, 3.08, 0.64], [6.6, 2.7, 11.06], [1.67, 10.94, 10.54], [3.84, 1.62, 6.74], [10.91, 0.84, 2.06], [6.54, 1.64, 7.75], [3.98, 7.98, 3.14], [0.22, 9.03, 3.41], [5.44, 5.7, 4.61], [7.94, 7.41, 9.28], [7.38, 4.84, 1.43], [6.04, 10.28, 2.02], [1.12, 6.64, 2.53], [2.99, 5.3, 4.05], [1.45, 2.35, 5.4], [2.01, 4.98, 7.59], [5.82, 3.12, 5.48], [9.95, 6.94, 4.44], [0.35, 4.65, 4.35], [6.69, 7.62, 1.19], [5.95, 0.1, 5.49], [4.17, 9.36, 6.36], [4.11, 6.54, 6.93]], "Sr": [[5.55, 3.3, 2.62], [3.68, 10.1, 9.46], [8.61, 8.88, 5.23], [7.4, 0.63, 9.9]]}}, "density": {"method": "The volume that VASP's r²SCAN+rVV10 gave after the learned potential's quench.", "known_error": "It was 4% from the measured density (root mean square) in 45 oxide glasses and dense films.", "g_per_cm3": 4.02}, "thermal_conductivity": {"method": "Calculated by the harmonic theory of Allen and Feldman, in r²SCAN+rVV10 without spin, by our plane-wave PAW DFT code. That relaxed the cell's atoms again at its volume, to 0.003 eV/Å, and found its force constants by perturbation theory, at 500 eV and Γ. They were interpolated to 4×4×4 wavevectors, with the long-ranged forces of the Born charges. A mode's diffusivity sums its couplings to the others by the heat flux, and we gave that sum's delta function a Gaussian's standard deviation of 1.2 meV, which is four spacings of the lower half of the modes. The modes have Bose–Einstein statistics, and the structure is frozen at every temperature. Anharmonicity, the long free paths of sound waves, any electrons' heat and a film's interfaces are left out.", "known_error": "It usually reads low, and it failed its check on films. For about 55 bulk oxide glasses at room temperature, it gave a median 0.8 of the measured value, and 0.65 to 1.1 for eight in ten. About a quarter of those were measured as diffusivities, which we multiplied by our own heat capacities. For 19 oxide and nitride films the median was 0.8 too, but that range was 0.5 to 1.6, and it predicted the changes between one laboratory's films no better than assuming none. In–Zn and In–Ga–Zn oxides read 0.45 to 0.75, and no oxide of Hf or Zr could be checked. Other temperatures are nearly unchecked, and the cold values can be much lower still, as Si₃N₄'s was at 100 K.", "at_300_k_w_per_m_k": 0.814, "along_x_y_and_z_at_300_k_w_per_m_k": [0.749, 0.815, 0.877], "by_temperature_w_per_m_k": {"100 K": 0.393, "150 K": 0.556, "200 K": 0.672, "250 K": 0.754, "300 K": 0.814, "400 K": 0.89, "500 K": 0.933, "600 K": 0.959}}, "dielectric_response": {"method": "Perturbation theory in r²SCAN+rVV10 by our DFT code, on a shifted 2×2×2 mesh, with the ions' part from the harmonic modes at Γ. One soft mode can dominate that part in a cell.", "known_error": "These weren't themselves checked against measurements. In 356 oxide cells both constants were a median 2% above those of a method in VASP, whose static constant erred by about 25% against measured oxides. That one was 1.6 to 1.8 times too high for five of nine films with much La or Zr, and only 0.4 to 0.6 of the four highest measured constants, those of Nb₂O₅, SrTa₂O₆, LaLuO₃ and a bismuth borate.", "electronic_dielectric_constant": 3.06, "static_dielectric_constant": 12.3, "mean_born_charges_e": {"Al": 2.56, "La": 3.88, "O": -1.99, "Sr": 2.5}}, "run_times": ["r²SCAN+rVV10 relaxation, perturbation theory with a field and Allen–Feldman sums in our DFT code (98 atoms): 465 s on 16 vCPUs (AMD EPYC)."]}